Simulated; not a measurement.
{"formula": "Ba2Sm2Fe4O11", "space_group": "Cmmm", "property": "magnetic ordering temperature, exchange couplings and magnons", "method": {"name": "r²SCAN linear response, with a classical Monte Carlo", "program": "Our DFT code and UppASD 6.0.2", "known_error": "On insulators it came within a fifth of the measured ordering temperature for 10 of 16 in our first test, but within a quarter for only 3 of 11 in a second, where it gave 0.5 to 5 times the measured one."}, "notes": ["The spins are turned slightly, with all the electrons free to relax, and the energy is mapped on E = −Σ J e·e over pairs of unit vectors, so a positive J favours parallel spins.", "The magnons are from linear spin-wave theory without anisotropy.", "In our runs on cells with fewer spins, where it is known, the moment that turns with each is usually 4 to 30% larger than a spin's size as it's given here, and more for the heavier d metals. So the magnons' bandwidth, and any speed, are probably too high by as much.", "The response is on a k-mesh of 18 points, with 772 empty bands and a smearing of 0.05 eV.", "The response leaves out the U with which the crystal was relaxed.", "The Curie–Weiss temperature is much rougher than an ordering temperature, and can have the wrong sign where couplings compete.", "The spins' sizes are as our DFT code shares out the whole cell's spin among its atoms, which gives them much of what they induce around them.", "A coupling's neighbours are the number of such pairs that an atom of its first site has, on average.", "With the same couplings, quantum spins S would have mean-field and Curie–Weiss temperatures (S + 1)/S times as large as these classical ones.", "For Cr, Mn, Fe and Ni, r²SCAN's couplings are about 1.1 to 1.7 times too strong (judging by Alaei et al., arXiv:2504.15764). Classical spins order too low, which partly hides that in the temperature.", "An element's sites are numbered as they come in the structure.", "The remaining notes are on the crystal's structure and ground state.", "A measured crystal that otherwise matches it is reported with a distortion to a lower symmetry, which the calculated one lacks.", "Sm is calculated as trivalent, with its 4f electrons held in the core, so their moment and levels are left out. Its PAW file is pslibrary's, regenerated with an added f projector that was set by agreement with VASP.", "Sm's empty 4f level may really lie below the conduction band, and narrow the gap.", "In our tests on oxides, the gap in r²SCAN with a U missed measured ones by 0.5 eV on average, and was about as often too wide as too narrow.", "r²SCAN+U can choose the wrong magnetic order, or give one to a crystal that really has none."], "structure": {"cell": {"a": 7.964, "b": 15.509, "c": 3.887}, "sites": [["Ba", "4e", 0.25, 0.25, 0], ["Sm", "4g", 0.2711, 0, 0], ["Fe", "4j", 0, 0.1235, 0.5], ["Fe", "4j", 0, 0.3765, 0.5], ["O", "2c", 0.5, 0, 0.5], ["O", "4i", 0, 0.0905, 0], ["O", "4i", 0, 0.3831, 0], ["O", "4j", 0, 0.2469, 0.5], ["O", "8q", 0.2413, 0.1037, 0.5]], "relaxed_in": "r²SCAN+U (U = 2.5 eV on Fe)", "starting_structure": "a measured one from the Crystallography Open Database"}, "values": {"neel_temperature_without_4f_moments_K": 754, "mean_field_temperature_without_4f_moments_K": 1090, "curie_weiss_temperature_without_4f_moments_K": -1060, "model_keeps_the_order": true, "magnon_bandwidth_meV": 140, "fastest_magnon_speed_km_per_s": 48, "mean_spins_as_shares_of_the_whole_spin_μB": {"Fe2": 4.25, "Fe1": 4.28}, "chief_couplings": [{"pair": "Fe1–Fe1", "distance_Å": 3.83, "neighbours": 1, "spins": "opposed", "J_meV": -4.4}, {"pair": "Fe1–Fe1", "distance_Å": 3.89, "neighbours": 2, "spins": "opposed", "J_meV": -54.7}, {"pair": "Fe2–Fe2", "distance_Å": 3.83, "neighbours": 1, "spins": "opposed", "J_meV": -53.1}, {"pair": "Fe2–Fe2", "distance_Å": 3.89, "neighbours": 2, "spins": "opposed", "J_meV": -44.4}, {"pair": "Fe2–Fe1", "distance_Å": 3.92, "neighbours": 1, "spins": "opposed", "J_meV": -64.9}, {"pair": "Fe2–Fe1", "distance_Å": 3.98, "neighbours": 2, "spins": "opposed", "J_meV": -41.4}, {"pair": "Fe2–Fe1", "distance_Å": 5.52, "neighbours": 2, "spins": "parallel", "J_meV": -1.4}, {"pair": "Fe2–Fe1", "distance_Å": 5.52, "neighbours": 2, "spins": "parallel", "J_meV": -0.7}, {"pair": "Fe2–Fe1", "distance_Å": 7.75, "neighbours": 1, "spins": "parallel", "J_meV": 4.5}, {"pair": "Fe2–Fe1", "distance_Å": 7.75, "neighbours": 1, "spins": "parallel", "J_meV": 0.3}]}, "ground_state": {"method": "r²SCAN+U", "program": "our DFT code", "energy_above_hull_meV_per_atom": 19, "magnetic_order_without_4f_moments": "antiferromagnetic"}, "notes_on_the_results": {"notes": ["In this calculation it is an insulator. The 4f spins of Sm are left out, since those electrons are held in the core. So these results are for the other spins alone. In the real crystal the 4f spins couple to those, which can change the order, its temperature and its magnons, most where the other spins' own couplings are weak.", "All of one atom's couplings add up to: Fe2 +296, Fe1 +264 meV. In such a sum each counts as positive where it favours this order. The model fades them out between 7 and 14 Å, and each sum is of the faded ones, though the chief couplings are given whole. In the model, parallel spins lie 277 meV per spin above this order, with the structure held.", "In the model this order is stable against every small turn, so no spiral, canting or other order lies lower.", "The remaining notes are on the crystal's structure and ground state.", "The crystal's relaxation began in space group Pmna with 38 atoms in the primitive cell, and ended within 0.03 Å of the higher symmetry of space group Cmmm."]}, "run_times": {"this_property": ["Our DFT code, r²SCAN single point (76 atoms, 18 k-points, spin-polarised, light settings): 26 s on 16 vCPUs (AMD EPYC).", "Our DFT code, r²SCAN single point with exchange couplings (76 atoms, 18 k-points, spin-polarised): 44 min on 32 vCPUs (AMD EPYC).", "UppASD, classical Heisenberg Monte Carlo temperature scan with the model's ground state and spin waves (16 spins and 1,440 couplings per cell, supercells of some thousands of spins): 28 s on 16 vCPUs (AMD EPYC).", "Together these used 24 vCPU-hours."]}}